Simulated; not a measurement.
{"formula": "Sc2Co2Si", "space_group": "Immm", "property": "optical response and colour of a metal", "method": {"name": "r²SCAN", "program": "dft", "known_error": "In our tests on 21 metals, its reflectance near 633 nm missed the measured one by 4 percentage points in the median, but by 19 to 28 in copper, TiN and AuAl₂, and in an earlier test by 38 in VN."}, "notes": ["The spectrum is that of independent particles, without local fields or spin–orbit coupling. The free electrons' damping isn't calculated, but taken as 0.1 eV. The transitions between bands are smeared by 0.1 eV, and their lifetimes, which would smooth peaks and dips, are left out.", "A reflectance is a flat surface's at normal incidence, and the colour is that of its mirror reflection in daylight. They and ε are means over polarisations. The film is free-standing and has that mean ε, and the sunlight is AM1.5G. The sphere is far smaller than the wavelength, and a value for a range is a mean over photon energy.", "These are the figures of the magnetic order that is given, and can change much with that order. The plasma energy and colour can be far off if the moments are false.", "The lowest plasmon is taken as the first energy at which ε₁ rises through zero with an ε₂ under 2, or under 5 if that zero is sharp. The strongest peak of energy loss can lie far higher. Over 8 eV ε₁ often grazes zero, so the plasmon can be many eV wide, and another zero could have counted. Its energy hasn't been tested against measurement.", "The remaining notes are on the crystal's structure and ground state.", "r²SCAN puts the magnetic metals Cr, Fe and Co too low in energy beside many of their compounds, so one that has been made can seem unstable, most of all where that element is among its competing phases.", "r²SCAN can give a metal moments that are too large, or that the real one lacks, and can choose the wrong order."], "values": {"unscreened_plasma_energy_of_free_electrons_eV": 3.46, "least_unscreened_plasma_energy_over_polarisations_eV": 1.98, "polarisation_of_plasmon_and_onset": "along a", "lowest_plasmon_eV": 16.15, "interband_onset_eV": null, "reflectance_percent": {"450 nm": 50, "550 nm": 53, "633 nm": 52, "650 nm": 52}, "permittivity_at_633_nm": {"ε1": 3.9, "ε2": 21}, "interband_ε2": {"0.5 eV": 37, "0.75 eV": 34, "1 eV": 32, "1.25 eV": 26, "1.5 eV": 23, "2 eV": 21, "3 eV": 14, "5 eV": 8.1}, "colour_CIELAB": {"L*": 78, "a*": 0, "b*": 3, "C*": 3}, "sunlight_absorbed_by_an_opaque_piece_percent": 45, "daylight_through_a_10_nm_film_percent": 23, "width_of_hyperbolic_range_eV": 0.0, "absorption_of_a_small_sphere_in_water_um2_per_um3": {"400 to 700 nm": 15, "700 to 1350 nm": 5.1}, "mean_interband_ε2_from_800_to_2500_nm": 30}, "structure": {"cell": {"a": 3.874, "b": 4.984, "c": 7.913}, "sites": [["Sc", "4i", 0, 0, 0.2967], ["Co", "4g", 0, 0.2741, 0], ["Si", "2b", 0, 0.5, 0.5]], "relaxed_in": "r²SCAN", "starting_structure": "a calculated one from the Alexandria database"}, "ground_state": {"method": "r²SCAN", "program": "dft", "energy_above_hull_meV_per_atom": 84, "magnetic_order": "ferromagnetic"}, "notes_on_the_results": {"notes": ["The free electrons' plasma energy is 3.46 eV (5.1 along a, 2.0 along b and 2.4 along c). The plasmon is given for light polarised along a, where the crystal conducts best. That polarisation's ε₁ first rises through zero at 3.01 eV, but with an ε₂ of 10 that is too damped to count as a plasmon. The lowest zero that is sharp, or has little loss, is the plasmon at 16.15 eV.", "For light polarised along a, the ε₂ of the transitions between bands is already over 1 at 0.3 eV, the lowest energy that is looked at, so no onset is given. A clear window, in which it stays under 1 just above the plasmon, is looked for only where the plasmon lies under 5 eV.", "At 633 nm, by axis, ε is −3.1 + 20i along a, 9.6 + 25i along b and 5.2 + 18i along c. Depending on the polarisation, it reflects 57% along a, 53% along b and 48% along c, a contrast of 9 points.", "The absorption of a small sphere of it in water has no strong, clear peak between 0.5 and 5 eV, but rises to 64 μm² per μm³ by 5 eV. The sphere's plasmon needs ε₁ near −3.5 and a small ε₂.", "From 0.3 eV, the lowest energy that is looked at, to 3.14 eV, ε₁ is negative for one polarisation and positive for another, and that is the widest of several such stretches. But to count as hyperbolic it has to be larger in size than ε₂ in both, and no such range is 0.05 eV wide. Within that stretch it comes nearest at 0.52 eV, where ε is −82 + 53i along a, 30 + 34i along b and 25 + 46i along c."]}, "run_times": {"this_property": ["r²SCAN single point with independent-particle optics (5 atoms, 1,440 k-points, 720-point k-mesh for the optics, 75 bands, k·p interpolation between the k-points, spin-polarised): 2.1 min on 4 vCPUs (AMD EPYC)."]}}